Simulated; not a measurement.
{"formula": "CaVF6", "space_group": "P-1", "property": "band gap", "method": {"name": "HSE06, without phonons or spin–orbit coupling", "program": "dft", "known_error": "In our tests on 44 magnetic insulators of 3d metals, HSE06 missed the measured gap, mostly an edge of absorption, by 0.7 eV on average, and was usually too wide."}, "notes": ["The least direct gap is taken within one spin.", "HSE06's band edges were sought on its k-mesh, at points where the ground state's bands lie at or near their edges, and where its own levels pointed to a narrower gap. So a place that symmetry doesn't fix is usually taken from those bands, and is only rough.", "Excitations within a partly filled d shell can absorb light far below this gap.", "Coordinates of k are in the reciprocal axes of the conventional cell.", "The remaining notes are on the crystal's structure and ground state.", "The crystal's structure is within 0.1 Å of space group R-3.", "r²SCAN+U can choose the wrong magnetic order, or give one to a crystal that really has none.", "A U can give moments to a compound with one d electron that really has none, as it does the metal SrVO₃, and VO₂, whose ions really pair.", "With a U, an order of the d orbitals can distort a crystal far more than it really does."], "caution": "The crystal's structure or ground state is in some doubt; see the notes after the results.", "structure": {"cell": {"a": 5.362, "b": 5.362, "c": 5.699, "alpha": 62.13, "beta": 62.45, "gamma": 60.53}, "sites": [["Ca", "1a", 0, 0, 0], ["V", "1h", 0.5, 0.5, 0.5], ["F", "2i", 0.1669, 0.3909, 0.7204], ["F", "2i", 0.2789, 0.8379, 0.2733], ["F", "2i", 0.3843, 0.7168, 0.7278]], "relaxed_in": "r²SCAN+U (U = 1 eV on V)", "starting_structure": "a calculated one from the Materials Project"}, "values": {"band_gap_eV": 3.33, "gap_type": "indirect", "valence_top_at": "zone-boundary point k = (0.5, 0.5, 0.5)", "conduction_bottom_at": "Γ", "least_direct_gap_eV": 3.37, "least_direct_gap_at": "near k = (0.38, 0.11, 0.43)", "sizes_of_the_largest_moments_within_atomic_spheres_μB": {"V": 0.78}}, "ground_state": {"method": "r²SCAN+U", "program": "dft", "energy_above_hull_meV_per_atom": 0, "band_gap_eV": 1.4, "magnetic_order": "ferromagnetic", "kind_of_order_is_decided_in_this_method": false}, "notes_on_the_results": {"notes": ["Both edges belong to the majority spin.", "The remaining notes are on the crystal's structure and ground state.", "The crystal's relaxation began in space group R-3 with 8 atoms in the primitive cell, and didn't keep that symmetry.", "The magnetic order is undecided, since the lowest states are too close to rank with confidence.", "The gap depends on the order: in r²SCAN+U and on the same k-points, another state, with opposed spins and no net moment, has a gap that is 0.07 eV wider."]}, "run_times": {"this_property": ["HSE06 single point with band energies (8 atoms, 60 k-points, bands at 7 k-points, spin-polarised): 37 s on 16 vCPUs (AMD EPYC)."]}}